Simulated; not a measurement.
{"formula": "RaYCuFeO5", "space_group": "P4mm", "property": "refractive index and optical absorption", "method": {"name": "r²SCAN+U by independent particles, moved to HSE06's gap, without excitons, local fields, phonons or spin–orbit coupling", "program": "dft", "known_error": "We have no test on magnets, and in our tests on 54 other crystals with direct gaps over 1.2 eV, it missed the refractive index measured below the gap by 3% on average."}, "notes": ["HSE06 can hold up moments and open a false gap in a compound that is really a metal, as many with one d electron or a mixed valence are.", "The onsets share the error of HSE06's gap. In our tests on 44 magnetic insulators of 3d metals, HSE06 missed the measured gap, mostly an edge of absorption, by 0.7 eV on average, and was usually too wide.", "The remaining notes are on the crystal's structure and ground state.", "One compound that might be among its lowest competing phases, Ra₁₄Y₇Cu₂₀O₄₂ (structure by analogy, space group P1, with 83 atoms in its primitive cell), went uncalculated, so the energy above the hull may be too low.", "Nearly all the compounds of Ra from which the hull is built are copies of like elements' compounds, so a missing competing phase is likelier than usual.", "r²SCAN+U can choose the wrong magnetic order, or give one to a crystal that really has none."], "caution": "Some of these results are doubtful; see the notes after them.", "structure": {"cell": {"a": 3.876, "c": 7.975}, "sites": [["Ra", "1a", 0, 0, 0], ["Y", "1a", 0, 0, 0.4703], ["Cu", "1b", 0.5, 0.5, 0.2687], ["Fe", "1b", 0.5, 0.5, 0.7068], ["O", "1b", 0.5, 0.5, 0.9385], ["O", "2c", 0.5, 0, 0.287], ["O", "2c", 0.5, 0, 0.6406]], "relaxed_in": "r²SCAN+U (U = 2.5 eV on Fe)", "starting_structure": "a guess, made by putting other elements into another crystal's structure, with its cell estimated from like compounds, by learned potentials and a fit to DFT's volumes"}, "values": {"refractive_index_at_long_wavelengths": 2.2, "electronic_permittivity": 4.82, "refractive_index_at_589_nm": 2.34, "refractive_index_at_589_nm_by_polarisation": {"across c": 2.46, "along c": 2.06}, "birefringence_at_long_wavelengths": 0.271, "birefringence_at_589_nm": 0.407, "abbe_number": 8.5, "onset_of_direct_absorption_at_1_per_μm_eV": 3.19, "onset_above_band_gap_eV": 0.57, "onset_of_direct_absorption_at_10_per_μm_eV": 3.22, "direct_absorption_at_589_nm_per_μm": 0, "efficiency_of_an_ideal_solar_cell_0.5_μm_thick_by_direct_absorption_percent": 2.3}, "ground_state": {"method": "r²SCAN+U", "program": "dft", "energy_above_hull_meV_per_atom": 0, "magnetic_order": "antiferromagnetic"}, "notes_on_the_results": {"notes": ["Every transition is moved up by 1.95 eV, which makes the least direct gap 3.19 eV, as in HSE06. The band gap in HSE06 is 2.63 eV, and without phonons nothing is absorbed between the two.", "The transition across r²SCAN+U's least direct gap is weak: its Kane energy 2|p|²/m is 0.02 eV, as a mean over polarisations (0.00 across c and 0.05 along c). The first transition at that point whose mean Kane energy is 1 eV or more lies 2.87 eV higher. But absorption is strong just above that gap, so the transition across the least direct gap doesn't describe the edge.", "Up to 10 eV, the mean ε₂, smoothed by 0.1 eV, has peaks of 8.5 at 3.3 eV, 3.5 at 5.4 eV and 3.3 at 6.4 eV.", "Sunlight (AM1.5G) offers 4.8 mA/cm² above the band gap of 2.63 eV, of which a film 500 nm thick on a mirror, with no reflection at its front, absorbs 1.1 by direct transitions. With only the radiative loss of a perfect absorber with that gap, a film's efficiency would be 2.3%. With so indirect a gap a real film also absorbs with a phonon's help, as silicon does, and could be far more efficient. That is as uncertain as the absorption near the edge.", "The shift exceeds the gap that it corrects, so the strength of the absorption near the edge is uncertain. Where that absorption is strong, the index is uncertain too, even at long wavelengths. In a magnet one shift for all transitions is crude, and those within an ion's own shell, which colour many such crystals, are missing.", "The remaining notes are on the crystal's structure and ground state.", "The crystal has moments on Cu, which has no U, and in our tests on such compounds the gap in r²SCAN+U was typically a third of HSE06's."]}, "run_times": {"this_property": ["HSE06 single point with band energies (18 atoms, 32 k-points, bands at 2 k-points, spin-polarised): 55 s on 32 vCPUs (Intel Xeon).", "r²SCAN+U single point with independent-particle optics, 2 runs (18 atoms, 147 k-points, spin-polarised): 5.2 min (1 k-point for the optics, 54 empty bands) and 40 min (83 empty bands, k·p interpolation between the k-points) on 4 vCPUs (Intel Xeon).", "Together these used 3.5 vCPU-hours."]}}